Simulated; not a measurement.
{"formula": "RbCmPo2", "space_group": "R-3m", "property": "electric field gradients and quadrupole couplings", "method": {"name": "r²SCAN+rVV10", "program": "dft", "known_error": "In our tests on 74 crystals, none a known magnet or with a U, 83 quadrupole couplings lay typically 10% from the measured ones, but small ones can be far off, and in four salts with nearly degenerate d orbitals Fe's Mössbauer splittings were mostly 1.6 to 3 times too large."}, "notes": ["The gradients are for atoms at rest. Vzz is the tensor's principal value of largest size. A coupling is the size of eQVzz/h, for the isotope's tabulated quadrupole moment Q (Stone, IAEA, INDC(NDS)-0833, 2021).", "Spin–orbit coupling is left out, which can move the gradients at and beside Cm and Po. In our tests it moved some heavy elements' by next to nothing, and Bi's in Bi₂Se₃ by over half.", "We haven't compared a gradient at Po with measurement, so the known error doesn't cover it.", "The gradients are those of the magnetic state, whose order, uneven filling of the orbitals or slight distortion can give a site a gradient or an asymmetry that the structure's symmetry forbids. Where it makes a site's atoms differ, the largest is given. An NQR line leaves out the hyperfine field of that order, which would split it.", "The remaining notes are on the crystal's structure and ground state.", "Nearly all the compounds of Cm and Po from which the hull is built are copies of like elements' compounds, so a missing competing phase is likelier than usual.", "The ground state's two gaps alone don't show whether spin–orbit coupling has inverted the bands.", "Without spin–orbit coupling, the gap in r²SCAN+rVV10 of a compound of Pb, Bi or Po can be far wider than the real one, as it is in PbTe and Bi₂Te₃.", "With spin–orbit coupling a gap in r²SCAN+rVV10 is usually too narrow, unless the bands are inverted, so it needn't be nearer the real one than the gap without.", "r²SCAN+rVV10 can choose the wrong magnetic order, or give one to a crystal that really has none."], "values": {"sites": {"Rb": {"Vzz_1e21_V_per_m2": -2.69, "asymmetry": 0.0, "Vzz_axis": "along c", "isotope": "87Rb", "quadrupole_coupling_size_MHz": 8.68, "highest_NQR_line_MHz": 4.34}, "Cm": {"Vzz_1e21_V_per_m2": null}, "Po": {"Vzz_1e21_V_per_m2": -0.53, "asymmetry": 0.29}}}, "structure": {"cell": {"a": 4.661, "c": 25.858}, "sites": [["Rb", "3a", 0, 0, 0], ["Cm", "3b", 0, 0, 0.5], ["Po", "6c", 0, 0, 0.2358]], "relaxed_in": "r²SCAN+rVV10", "starting_structure": "a guess, made by putting other elements into another crystal's structure, with its cell estimated from like compounds, by learned potentials and a fit to DFT's volumes"}, "ground_state": {"method": "r²SCAN+rVV10", "program": "dft", "energy_above_hull_meV_per_atom": 0, "magnetic_order": "antiferromagnetic"}, "notes_on_the_results": {"notes": ["In 10²¹ V/m², Vzz comes out as +1.39 (asymmetry 0.36) at Cm. That isn't given as a value, since the f shell may be partly filled, and this calculation can't be relied on for which of its orbitals are filled."]}, "run_times": {"this_property": ["r²SCAN+rVV10 single point with electric field gradients (8 atoms, 128 k-points, spin-polarised): 32 s on 16 vCPUs (Intel Xeon)."]}}